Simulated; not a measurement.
{"film": "amorphous Ga–Zn oxide (Ga:Zn = 1:5)", "defect": "an oxygen vacancy", "method": "Plane-wave PAW DFT in VASP 6.6.1, with the potentials In_d, Ga_d_GW, Zn, O and H, at 450 eV, in a periodic amorphous cell of about 72 metal atoms, made self-consistent at the one k-point (¼, ¼, ¼). Each run begins with a rough one in PBEsol, which in a charged cell gives a BRMIX warning, as it starts from neutral atoms. Every run is a single point at a structure that r²SCAN relaxed in our DFT code, in a cell that a learned potential had quenched. A defect's structure is a minimum from a search about one site. It needn't be the lowest there, nor its charge the stable one. The cell has one defect for about 100 O, and a uniform background cancels any charge. Its O are matched to the perfect film's by the least movement, which also names any vacant site, and a distance from the defect is from the nearest of that site and its H. r²SCAN and LAK are meta-GGAs, and HSE06 is a screened hybrid. A shift is a core electron's binding energy, as XPS sees it, less its element's mean in the perfect cell. An initial-state shift has no hole, and is that of the depth of r²SCAN's 1s level, for the metals too. A shift with the hole comes from the cost in total energy of taking an electron from one atom's O 1s, In 3d, Ga 2p or Zn 2p shell and out of the cell, while the valence electrons relax, without spin, and the atoms and the other core electrons are held. That cost less the 1s level's depth is set against its mean over eight O, or two atoms of that metal, drawn at random from the perfect cell, and the difference is added to the initial-state shift. A defect's cell is aligned with the perfect one on the levels of the half of the atoms that lie furthest from the defect. The atoms described are any hydroxyl's O, the nearest metal to any H on metal and, where electrons are trapped, the nearby metal or pair of metals whose spheres gain most s electrons in r²SCAN. Beside an H, those must also match the metals that hold the electrons in our DFT code. If that leaves no O or no metal, the most changed one is added, which is that within 4 Å whose 1s level the defect moves most, up or down. In, Ga and Zn count as bonded to O within 2.65, 2.35 and 2.5 Å, and to H within 2.45, 2.2 and 2.25, and H to O within 1.3.", "film's_making": "The film is modelled by 7 cubic, periodic and stoichiometric cells of 150 atoms, with no surface and no hydrogen of their own. A learned potential cooled each from a melt, at 30 K/ps from 1,900 to 700 K, at no pressure. Most compositions were cooled more slowly, but those like this one then tend to crystallise. 1 more of this film's cells was dropped for beginning to crystallise. r²SCAN relaxed the cells to zero pressure, though a cube keeps a shear stress of about 1 GPa, and aged them: it put a vacancy (neutral, and +2) or a proton at each O, or a hydride beside each metal atom, relaxed, undid that and relaxed again, and kept any form that was over 0.04 eV lower with no O–O or metal–metal bond. A wider search can still find lower ones. A sputtered or ALD film isn't made so, and its structure may differ.", "known_errors": "An initial-state shift can have the wrong sign beside a defect: in our first 450 or so defects, r²SCAN's hole added 0.4 to 1.0 eV at a hydroxyl, and took 0.3 to 1.0 eV from a metal with trapped electrons, 0.2 ± 0.1 from a hydride's metal and 0.1 ± 0.2 from an O beside a vacancy. Beside a charged defect that was alone, with no free carriers, the shifts would be roughly 0.2 eV higher for each positive charge and lower for each negative one, which can be 100% of them, and that isn't added. The few drawn atoms leave the zero of the shifts with a hole unsure by about 0.04 eV, or 8% of a shift of 0.5 eV. In five defects' cells, a cutoff of 600 eV or four k-points moved r²SCAN's shifts by at most 0.01 eV, or 2% of their mean size. Between gases, such shifts were within about 5% of those of PySCF with all electrons, though each metal had only two or three gases. No larger cell was tried, and no second code has repeated a film.", "lab_check": "Against hydroxyls' measured O 1s shifts in eight crystalline hydroxides and oxyhydroxides, r²SCAN's were 14% (0.16 eV) off on average, mostly too small, which passes our bar of 25%. LAK's and HSE06's were 12% off. In amorphous InGaZnO₄, ZnGa₂O₄ and ZnAl₂O₄, seven separations of O 1s from a metal's line, less the same in that metal's own oxide, were 92% (0.23 eV) off in r²SCAN, which misses that bar, though the sources themselves scatter by 0.1 to 0.3 eV. The shifts of metal–metal bonds in GaSe and InSe had the right sign and were 33% too small, but are too few for a test. No shift at a vacancy or a hydride was checked.", "series": "XPS shifts: oxygen vacancies in amorphous Ga–Zn oxide (Ga:Zn = 1:5)", "cell": {"name": "cell 3, site 119", "atoms_with_no_defect": "Ga12 Zn60 O78", "side_Å": 12.41, "film's_density_g/cm³": 5.27}, "charge": "0", "metals_about_the_vacant_site_in_the_perfect_film": "GaZn2", "atoms_within_4_Å_of_the_defect_or_described_below,_by_their_numbers_in_this_cell,_xyz_in_Å": "the vacant site: 0.00 0.00 0.00; Ga 6: -1.36 0.20 0.53; Zn 17: 0.24 -0.98 -1.15; Zn 65: 1.00 1.97 0.18; O 135: -1.24 0.09 2.45; O 133: -2.01 1.99 0.41; O 93: 1.55 -0.16 -2.56; O 122: 0.40 2.64 -1.42; O 94: 1.54 1.79 1.88; O 134: -1.33 -1.73 -2.24; O 146: 1.64 -2.49 -1.03; O 81: -3.08 -0.81 0.26; Zn 51: 0.73 0.57 3.09; Zn 40: -1.53 3.01 -1.19; Zn 53: 2.08 1.72 -2.40; O 78: 3.41 1.48 -0.26; Zn 23: -1.54 -1.77 3.00; Zn 57: -3.18 -1.39 -1.70", "about_this_form": ["Zn 65 gains under 0.2 e of Bader charge in our DFT code's r²SCAN, or a tenth of the two trapped electrons, so it isn't counted as sharing them."], "atoms": [{"line": "O 1s of atom 94", "is": "the most changed O within 4 Å", "neighbours_(and_how_many_O_each_metal_has)": "Zn at 1.79 Å (3 O), Zn at 1.91 Å (4 O), Zn at 1.91 Å (4 O)", "from_the_defect_Å": 3.02, "in_the_perfect_film": "Zn at 1.87 Å (4 O), Zn at 1.89 Å (4 O), Zn at 1.90 Å (4 O)", "moved_from_there_Å": 0.13, "initial-state_shift_in_r²SCAN_eV": -0.41, "of_which_the_change_from_the_perfect_film_eV": 0.45, "shift_with_the_hole_eV": {"r²SCAN": -0.46, "LAK": -0.48, "HSE06": -0.54}}, {"line": "Ga 2p of atom 6", "is": "a metal with a share of the trapped electrons", "neighbours": "O at 1.91, 1.93 and 2.00 Å; nearest metal Zn at 2.60 Å", "from_the_defect_Å": 1.48, "in_the_perfect_film": "O at 1.80, 1.85, 1.87 and 1.92 Å; nearest metal Zn at 3.04 Å", "moved_from_there_Å": 0.37, "s_electrons_gained_in_r²SCAN": 0.11, "initial-state_shift_in_r²SCAN_eV": 0.06, "of_which_the_change_from_the_perfect_film_eV": 0.21, "shift_with_the_hole_eV": {"r²SCAN": -0.43, "LAK": -0.42, "HSE06": -0.5}}, {"line": "Zn 2p of atom 65", "is": "a metal that gains s electrons but holds little of the trapped ones", "neighbours": "O at 1.79, 1.83 and 2.50 Å; nearest metal Zn at 2.81 Å", "from_the_defect_Å": 2.21, "in_the_perfect_film": "O at 1.87, 1.92, 1.98 and 2.34 Å; nearest metal Zn at 2.75 Å", "moved_from_there_Å": 0.31, "s_electrons_gained_in_r²SCAN": 0.08, "initial-state_shift_in_r²SCAN_eV": 1.26, "of_which_the_change_from_the_perfect_film_eV": 1.41, "shift_with_the_hole_eV": {"r²SCAN": 0.64, "LAK": 0.66, "HSE06": 0.64}}], "other_atoms_within_4_Å": {"columns": "the atom (and its neighbours), its distance from the defect in Å, its initial-state shift in r²SCAN, and the change in that from the perfect film, in eV", "rows": ["Zn 17 (3 O, was 4 O) 1.53 0.45 0.90", "O 135 (GaZn3) 2.75 0.19 -0.04", "O 133 (GaZn2) 2.86 -0.17 -0.03", "O 93 (Zn4) 3.00 -0.01 0.12", "O 122 (Zn4) 3.02 0.08 0.33", "O 134 (GaZn3) 3.13 0.13 -0.13", "O 146 (Zn4) 3.15 -0.22 0.02", "O 81 (Ga2Zn2) 3.19 0.47 -0.29", "Zn 51 (4 O) 3.23 -0.56 0.01", "Zn 40 (4 O) 3.57 0.38 0.05", "Zn 53 (4 O) 3.61 0.07 0.09", "O 78 (Zn4) 3.72 -0.08 -0.03", "Zn 23 (4 O) 3.81 -0.04 -0.02", "Zn 57 (4 O) 3.86 0.26 -0.10"]}, "initial-state_shifts_in_r²SCAN_of_the_cell's_77_O": {"mean_change_from_the_perfect_film_of_the_9_within_4_Å_eV": 0.04, "greatest_eV": {"here": 0.7, "at_the_same_sites_in_the_perfect_film": 0.77}, "number_over_+0.8_eV": {"here": 0, "at_the_same_sites_in_the_perfect_film": 0}}, "mean_seconds_for_one_hole_on_16_vCPUs,_with_the_last_two_starting_from_r²SCAN's_orbitals": {"the start in PBEsol": 202, "r²SCAN": 238, "LAK": 310, "HSE06": 2297}, "run_times": ["r²SCAN ground state, with core levels and field gradients, in VASP, 2 runs (149 to 150 atoms): 329 to 421 s each on 16 vCPUs (AMD EPYC).", "single points with a core hole in r²SCAN, then LAK, then HSE06, in VASP, 3 runs (149 atoms): 2,428 to 3,700 s each on 16 vCPUs (AMD EPYC, Intel Xeon).", "LAK ground state, with core levels and field gradients, in VASP (149 atoms): 362 s on 16 vCPUs (AMD EPYC).", "HSE06 ground state, with core levels and field gradients, in VASP (149 atoms): 2,680 s on 16 vCPUs (AMD EPYC)."]}